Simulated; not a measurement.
{"formula": "AgSeCl", "space_group": "C2/m", "property": "relaxed structure and formation energy", "method": {"name": "r²SCAN+rVV10", "program": "dft"}, "notes": ["A learned potential took the relaxation's first steps, and DFT finished it. No distortion of lower symmetry was looked for, except any that an order of spins or orbitals brings, so the crystal may be unstable against one.", "The hull is built from a list of measured and predicted phases of these elements, in the same method. Most of those were relaxed by a learned potential and then loosely by DFT, which in a few left the potential's cell as it was.", "In our tests the cohesive energies of 22 transition metals missed by 0.4 eV per atom on average, and a compound carries its elements' errors in proportion.", "The states at the Fermi level are averaged over about 0.1 eV.", "The formation energy is relative to fcc Ag, trigonal Se and Cl₂ molecules.", "r²SCAN+rVV10 puts Cu's and Ag's filled d levels too high, so such a compound's gap is typically 1 to 2 eV too narrow, and can close."], "values": {"formation_energy_eV_per_atom": -0.383, "energy_above_hull_meV_per_atom": 65, "cohesive_energy_eV_per_atom": 2.78, "band_gap_eV": 0.0, "states_at_fermi_level_per_eV_per_atom": 0.24, "unenhanced_sommerfeld_coefficient_mJ_per_K2_per_mol_of_atoms": 0.57, "density_g_per_cm3": 5.31, "volume_Å3_per_atom": 23.17, "magnetic_order": "none", "dimensions_of_bonding": 3, "is_polar": false, "nearest_neighbours_Å": {"Se–Se": 2.23, "Ag–Cl": 2.58}, "neighbours": {"Ag": "4 Cl (2 at 2.58 and 2 at 2.95 Å) and 2 Se at 2.69 Å", "Se": "1 Se at 2.23 Å and 2 Ag at 2.69 Å", "Cl": "4 Ag (2 at 2.58 and 2 at 2.95 Å, the nearest two 112° apart)"}, "shortest_distances_of_other_pairs_Å": {"Ag–Ag": 3.42}, "lowest_mixture_of_other_formulas": [{"formula": "AgCl", "space_group": "Fm-3m", "share_of_atoms": 0.667, "formation_energy_eV_per_atom": -0.673, "structure_is_from": "the Materials Project"}, {"formula": "Se", "share_of_atoms": 0.333}], "energy_above_that_mixture_meV_per_atom": 65}, "structure": {"cell": {"a": 6.433, "b": 11.356, "c": 4.275, "beta": 117.11}, "sites": [["Ag", "4g", 0, 0.1984, 0], ["Se", "4i", 0.1265, 0, 0.7852], ["Cl", "4h", 0, 0.3262, 0.5]], "relaxed_in": "r²SCAN+rVV10", "before_relaxation": {"source": "a calculated one from the Alexandria database", "space_group": "P-1", "cell": {"a": 4.342, "b": 5.991, "c": 7.028, "alpha": 110.82, "beta": 104.88, "gamma": 94.87}, "sites": [["Ag", "2i", 0.177, 0.1967, 0.3683], ["Se", "2i", 0.3007, 0.1098, 0.9901], ["Cl", "2i", 0.2123, 0.6992, 0.3987]]}}, "notes_on_the_results": {"notes": ["The crystal's relaxation began in space group P-1 with 6 atoms in the primitive cell, and ended within 0.03 Å of the higher symmetry of space group C2/m.", "Through its 2 Se and 4 Cl, Ag shares edges with 5 Ag, and corners with 4 Ag (Ag–Cl–Ag 112 to 169°).", "No other structure of this formula was found to lie lower.", "No lower state came from starting with parallel or opposed spins.", "Its electrons could fill whole bands, but these overlap the next by at least 0.73 eV."], "on_the_method": {"known_error": "On compounds with a large volume per atom in our tests, it missed measured formation enthalpies by 0.06 eV per atom and volumes by 1.7% on average. Its competing phases and elements may have used any of our builds. Put on one zero, their energies agreed within 0.13 meV per atom in nine of ten, but about one magnetic run in fifty ended in another state."}}, "run_times": {"relaxation_and_ground_state": ["The learned potential PET-MAD, first guess at the structure, which DFT may not use (6 atoms): 13 s on 4 vCPUs (Intel Xeon).", "r²SCAN+rVV10 single point, 3 runs (6 atoms): from 10 s (80 k-points, spin-polarised) to 18 s (240 k-points, light settings) on 4 vCPUs (Intel Xeon), summing to 44 s.", "r²SCAN+rVV10 single point, 9 runs (light settings): from 5 s (6 atoms, 288 k-points) to 20 s (12 atoms, 120 k-points, spin-polarised) on 16 vCPUs, summing to 96 s.", "r²SCAN+rVV10 relaxation, 3 runs (6 atoms): from 18 s (324 k-points, 6 steps) to 46 s (672 k-points, 9 steps) on 16 vCPUs (Intel Xeon), summing to 90 s.", "r²SCAN+rVV10 single point with band energies, 3 runs (6 atoms, 324 k-points): from 6 s (bands at 34 k-points) to 15 s (bands at 788 k-points) on 16 vCPUs (Intel Xeon), summing to 29 s.", "Together these used 61 vCPU-minutes."]}}